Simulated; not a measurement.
{"film": "RhSi", "face": "MnP-type RhSi(011)", "precursor": "Rh(CH2CHCH2)(CO)2", "co_reactants": ["SiH3Cl"], "about": "A calculated cycle of thermal atomic layer deposition (ALD), in growth on one face of the film itself, so it says nothing of nucleation on another material. Its values are calculated, and use a measurement only where they say so. The precursor and the process may never have been tried, and volatility wasn't calculated. * marks an adsorbed species, (g) a gas and (s) a solid. Formulas show which atoms are joined, and no multiple bonds.", "caveat": "In rev-vdW-DF2's tests of this slab with Cl, CO and an adatom, a finer k-mesh than the energies' moved an energy of adsorption by up to 0.02 eV (1.2%), and more held layers by 0.05 eV (3.8%), where the percentages are of those energies' mean size. The film is taken to be this form of the crystal, though it may grow in another, or be amorphous.", "series": ["Thermal ALD on MnP-type RhSi(011) with SiH3Cl, in which the metal's precursor changes", "Thermal ALD on MnP-type RhSi(011) from Rh(CH2CHCH2)(CO)2, in which the co-reactant changes", "Thermal ALD from Rh(CH2CHCH2)(CO)2 and SiH3Cl, in which the film or its face changes"], "conditions": "Rh(CH2CHCH2)(CO)2 at 10 Pa for 2 s, then SiH3Cl at 100 Pa for 10 s, each followed by 5 s in vacuum.", "method": {"slab": "The slab was cut from the crystal at rev-vdW-DF2's lattice (a = 5.570, b = 3.107, c = 6.393 Å), and is 7.0 Å thick, with its lowest 50% of atoms held and Si outermost. In rev-vdW-DF2 it had the lowest surface energy of 38 endings of 9 low-index faces that aren't polar, each in its smallest cell, at chemical potentials midway between those of the film's equilibria with its two neighbouring solids.", "dft": "Plane-wave PAW DFT in our DFT code. Each adsorbed fragment and each step was calculated alone on a slab about 11 to 14 Å wide. Learned potentials proposed poses and paths, and rev-vdW-DF2 gave the structures and the adsorbates' harmonic vibrations. r²SCAN+rVV10, optB88-vdW and RPBE are single points on those. optB88-vdW is close kin to rev-vdW-DF2, so their agreement shows little. RPBE has no dispersion, and can leave a molecule unbound on those structures, which acts as a false barrier to its landing, so its kinetics means little for bulky precursors.", "network": "The steps were listed by rule: the loss of each ligand, the scissions of small fragments, chosen transfers of H and of ligands, and the ways to volatile products. A step outside that list may be faster. A metal complex or silane that any of our cycles doses is taken only in the pose in which it lands, even where a step makes it on the face. Some have a form that is lower by 0.2 to about 2 eV, so such a step can be far too slow. A larger ligand breaks down only by the one or two routes that a rough search with the learned potential PET-MAD found easiest, and takes H in one order. That choice matters: for one Ru precursor, adding other cycles' carbon fragments cut the growth 7 to 600 times, and the precursor's own deposition thousands of times.", "rates": "Harmonic transition-state theory, on the adsorbates' own modes less a saddle's lowest, with those under 50 cm⁻¹ raised to that, and ideal gases with their full entropy. There's no tunnelling, and equivalent paths count once. Diffusion and a molecule's landing in its adsorbed state are assumed to have no barrier. An atom joins or leaves a solid, with no barrier, as a bare adatom. On a flat face a lone one usually lies well above the solid, so the last ligand may leave more easily at a real step or island. A metal atom can also do so with one of the face's O, as at a kink, and in a further run with one halogen. Either can give etching, which may or may not be real. Where DFT's layers of a compound film's own elements, or of Al or Zn, gather into islands, atoms also pass straight between those and the solids, which can speed etching as well as growth, though a step's values are a lone adatom's. Other atoms first have to leave theirs.", "simulation": "Our own mean-field rate equations, with 15 sites a nm² and nothing fitted to measurements, ran from the clean face for up to 100 cycles. Residues can go on building up for thousands, so even a growth that isn't marked as still changing may later fall, or stop. By-products never return, one with a metal, Si or B but no C or H leaves no faster than its vapour pressure in that functional allows (where it isn't also a reactant, and the calculated solids and 100 Pa of O2 can make it up; RPBE's is often many powers of ten above the others', and can give false etching), and the face keeps its structure. In a cycle, residues stay on top and block the face, and a solid that their chemical potentials favour is only noted. The precursor was also run by itself, on the steps that all its cycles on this face share, and once more with its metal's carbides, nitrides, oxides and phosphides free to grow and one atomic layer of the film within reach. Any carbon of its own can also become graphite, with no barrier, in a third such run, and in no other. In those three its own O, and its N except on a nitride, are crowded as its other fragments are. No other solid has a surface of its own, so the model can miss the growth of an oxide that ends a real window. The cycles ended sooner only where they repeated exactly, or were very slow to integrate. Any others are marked as still changing if their deposit varied by over 5% plus 0.005 atoms a nm² in the last 30, unless they swing. A swing's mean can depend on the time steps. The metal and each calculated compound of the film's two elements can grow, with no barrier to nucleation or to mixing, though a bare metal atom reaches a compound only through its pure solid, and one atomic layer of the earlier film can react in each cycle, or in the whole of a reactant's run by itself. Many windows rest on that depth. Si or B that nothing takes up stays adsorbed, so its dose limits itself by assumption. Bare foreign adatoms that are under 1e-20 a site name no solid, unless the face also holds islands of them, or bare carbon chains. A gas whose solids weren't calculated is assumed to have another halide's vapour pressure: RhCl3 takes RhI3's. In rev-vdW-DF2 at 300 °C, 37 pairs of one metal's like chlorides, bromides and iodides, of which at least one was under 100 Pa, differed by a mean 0.8 powers of ten (6% of the free energy of vaporisation), and Mo's and Rh's fluorides by up to 4.", "crowding": "A fragment's binding weakens as in DFT's layers of it, or of one with the same two or more atoms other than H, and steeply beyond the densest, which a small cell can make too sharp for a large ligand. Any other, and NH3, is raised by the layer's spreading pressure times its van der Waals footprint, and if it's volatile by at most its binding. Any attraction in DFT's layers is left out, unless single atoms gather into islands. A gas with a calculated vapour pressure counts as volatile above 1e-4 Pa, a sharp switch that can itself start or stop the growth. Only this cycle's own layers lend their curves, so another cycle on this face may crowd the same fragment differently. A molecule that may lie on top of the layer takes almost no room, so one that evaporates slowly can pile up past a layer. A metal complex's saddle is raised as its reactants are, and any other by the mean of its two sides. There are no hydrogen bonds between unlike species, so NH3 and H2O are hindered too much. In 5678 of our rev-vdW-DF2 calculations of a fragment or a saddle in a layer of another, made after this rule was chosen, the mean rise was 0.52 eV, and 0.80 eV by this rule, whose mean error was 0.50 eV (77% of the rises' mean size). 40% of those layers were of O, CO, Cl or F, and 75% on pure metals. A full layer can jam, since a step's products need their whole size in it, which can give a false lack of growth. Growth can be very sensitive to those sizes: making one residue 7% smaller cut one cycle's a hundredfold, and giving fragments that differ only in H their own sizes, in place of one, moved some onsets by over 200 K, in several functionals alike. The model also assumes that H crowds only H, that bare metal atoms crowd only each other, that a co-reactant's own O, N, halogen, Si, B, Al or Zn species crowd only each other (but for O beside a halide or oxide precursor), and that all the rest crowd each other. In DFT's layers those groups do crowd each other. The assumption stands in for a real layer's defects and for reactions on top of it, so the groups' amounts can add up to more than a real face holds. One further run has a single group. Where a layer was calculated in two cells, and its lone fragment binds more strongly in the wider one than in the narrower, that gain is left out, as is any smaller repulsion."}, "checks_against_measurements": ["This model missed our pass mark against published processes (70% of each outcome right, and temperatures within 50 K, better than guessing their median and 75% in order). So did an earlier version, whose cases guided its changes. It ran at its own doses, on flat faces, and is fitted to no case, but wasn't built blind to any. Growth counted, self-limited or not, at any temperature that the paper tried, unless one foreign solid stayed favoured. The figures are rev-vdW-DF2's. Its new cases are too few for a pass. Of 6 processes that grew the metal, it grew it in 3, but all of those are just old cases with one more dose. In 6 that grew an oxide or a nitride, it grew no metal, but nothing else either. For 7 precursors, its temperatures of decomposition were a mean 219 K from the published ones (42% of the absolute temperature; +162 K with its sign), or 120 K (23%; +40 K) if their carbon can become graphite, against 85 K for guessing their median. Many of the published ones are only upper bounds, and one is disputed. On the old cases, which are no test of the changes, it grew the metal in 19 of the 24 that did (RPBE in 4, and rev-vdW-DF2 in 2 if every adsorbate crowds every other), and wrongly in 3 of the 11 that didn't. It was off by 78 K (16%; +58 K) in 18 lowest reported temperatures of growth, against 47 K for guessing, and by 267 K (50%; +255 K) in 8 of decomposition, or 126 K (24%; +37 K) with graphite, against 86 K. Temperatures outside 50 to 650 °C count as those ends, and without graphite 9 of the 15 precursors didn't decompose below 650 °C. Most of the processes that grew the metal burn the ligands of Ru, Rh or Ir, and none confirms the model's growth from a chloride, or of a silicide or an aluminide.", "Against the tabulated enthalpies of 26 whole reactions of 12 precursors (halides, carbonyls and RuO₄), for each molecule of precursor, the mean absolute error was 1.57 eV (47% of the mean size) in rev-vdW-DF2, 1.59 (47%) in r²SCAN+rVV10, 1.94 (57%) in optB88-vdW and 1.76 (52%) in RPBE. Every one was too far uphill in every method, so the methods' spread doesn't show this error. VASP repeated three of them in all but RPBE, and was a further 0.05 to 0.36 eV uphill (2% to 13% of the error). In rev-vdW-DF2, 93 differences between them of over 0.3 eV (5.1 on average) were 15% off, and 95% had the right sign. So rev-vdW-DF2 missed our pass mark (0.5 eV and 15%). For 3 that burn two precursors' ligands, the mean absolute error was 5.53 eV (8.9% of the mean size) in rev-vdW-DF2, 4.46 (7.1%) in r²SCAN+rVV10, 5.67 (9.1%) in optB88-vdW and 4.88 (7.8%) in RPBE. So rev-vdW-DF2 missed our pass mark (the same).", "Against 15 barriers of small molecules on Ru, Rh, Ir and NiAl, derived from measurements (three are those of functionals that match molecular beams, one of them RPBE), the mean absolute error was 0.41 eV (46% of the mean size) in rev-vdW-DF2, 0.50 (55%) in r²SCAN+rVV10, 0.35 (39%) in optB88-vdW and 0.16 (18%) in RPBE. On average rev-vdW-DF2 put the 7 from the gas 0.56 eV (77%) too low, the 5 splittings on the surface 0.29 eV (31%) too low and the 3 recombinations 0.28 eV (22%) too high. In rev-vdW-DF2, 29 differences between them of over 0.2 eV (0.87 on average) were 58% off, and 86% had the right sign. So rev-vdW-DF2 missed our pass mark (0.2 eV and 25%, with differences under 50% off and 85% right in sign). RPBE met it. Trends between faces are barely tested. No measured case had a halogen, a precursor or a large ligand, or was on Mo or a silicide.", "Against 9 binding energies of H, O and small molecules on Ru, Rh and Ir, derived from measurements, the mean absolute error was 0.33 eV (29% of the mean size) in rev-vdW-DF2, 0.49 (43%) in r²SCAN+rVV10, 0.33 (29%) in optB88-vdW and 0.29 (25%) in RPBE. In rev-vdW-DF2, all of them were too strong. RPBE's error is mostly that of NH₃ and two alkanes, which it binds too weakly or not at all. In rev-vdW-DF2, 7 differences between them of over 0.2 eV (0.61 on average) were 25% off, and 100% had the right sign. So rev-vdW-DF2 missed our pass mark (0.2 eV and 25%, with differences under 50% off and 85% right in sign). Trends between faces are barely tested. No measured case had a halogen, a precursor or a large ligand, or was on Mo or a compound."], "this_network": {"fragments": 77, "steps": {"with a saddle": 105, "with no saddle on their lowest proposed path": 7, "with an estimated top": 5, "dropped, since a fragment of theirs falls apart by itself": 1, "left out for want of a value": 1}, "layers": 17, "left_out": ["Rh(CH2CHCH2)* + H* → Rh* + CH3CHCH2*"]}, "how_steps_are_given": "Each functional's list is the reaction energy and the barrier (electronic, in eV), and log10 of the rate constant per second at 200, 300 and 400 °C. All are for the bare face, and count from reactants that lie apart, so crowding changes them. A rate is the constant times each reactant's coverage, and a landing's is for one site at its dose's pressure. The bonds and the prefactor are rev-vdW-DF2's, and the prefactor goes with the electronic barrier at 300 °C. The lists of fastest steps rank only scissions, chosen transfers and desorption, and not additions or most other reverse steps, which may be faster.", "cycle": {"simulation": "rev-vdW-DF2's at 275 °C", "outcome": "self-limited growth", "its last cycle's balance for each Rh atom, to two figures, without traces but with side reactions, which an endless supply of gas can make huge": "Rh(CH2CHCH2)(CO)2(g) + 2.7 SiH3Cl(g) → 0.33 Rh3Si4(s) + 0.93 CH3CHCH2(g) + 0.061 CH2CCH2(g) + 1.3 SiCl2(g) + 2 CO(g) + 3.6 H2(g)", "route": "One closed route along that cycle's net flows, for one unit of Rh3Si4. Others run beside it, so its net reaction needn't be the balance.", "net": {"reaction": "3 Rh(CH2CHCH2)(CO)2(g) + 8 SiH3Cl(g) → Rh3Si4(s) + 3 CH3CHCH2(g) + 4 SiCl2(g) + 6 CO(g) + 21/2 H2(g)", "electronic energy, and free energy at 200, 300 and 400 °C with each gas at 1 bar, in eV": {"rev-vdW-DF2": [1.59, -6.46, -8.0, -9.55], "r²SCAN+rVV10": [2.86, -5.19, -6.73, -8.28], "optB88-vdW": [2.13, -5.92, -7.47, -9.01], "RPBE": [2.57, -5.48, -7.02, -8.57]}, "agreement": "The functionals agree on the sign at 300 °C, where they differ by up to 1.27 eV, or 17% of its mean size.", "by_other_methods": {"about": "Enthalpy at 298 K, partly from measurement. The gases and the solid's free atoms are in each method, in Gaussians, with rev-vdW-DF2's vibrations. The atoms condense by their elements' measured enthalpies of sublimation (CRC Handbook, 2000), and a compound forms from its elements in rev-vdW-DF2. It has no spin–orbit coupling, whose lowering of a heavy atom would put deposition further downhill. No rate or simulation uses it. Against the tabulated enthalpies of 12 reductions of gaseous halides and oxides by H₂, the mean absolute error was 0.46 eV (20% of the mean size) in ωB97M-V, 0.55 (23%) in ωB97M(2) and 0.35 (15%) in CCSD(T). So ωB97M-V missed our pass mark (0.5 eV and 15%). On the 26 reactions by which the slabs' methods were checked, the mean absolute error was 0.72 eV (21% of the mean size) in ωB97M-V, 0.85 (25%) in ωB97M(2) and 0.32 (9.4%) in CCSD(T). On the 3 that burn ligands, the mean absolute error was 1.68 eV (2.7% of the mean size) in ωB97M-V, 1.68 (2.7%) in ωB97M(2) and 0.32 (2.1%) in CCSD(T) (on the 1 that gave a value). No scored case had Rh or Ir.", "enthalpy_at_25_°C_eV": {"CCSD(T)": -0.3, "ωB97M-V": -1.36, "ωB97M(2)": 0.73}}}, "doses": [{"dose": "Rh(CH2CHCH2)(CO)2", "sum": "3 Rh(CH2CHCH2)(CO)2(g) + 3 Si* → 3 RhSi(s) + 3/2 CH3CHCH2(g) + 3/2 CH2CHCH* + 6 CO(g)", "steps": [{"step": "Rh(CH2CHCH2)(CO)2(g) → Rh(CH2CHCH2)(CO)2*", "times": "3", "rev-vdW-DF2": [-2.82, 0.0, 3.8, 3.7, 3.7], "r²SCAN+rVV10": [-3.15, 0.0, 3.8, 3.7, 3.7], "optB88-vdW": [-2.73, 0.0, 3.8, 3.7, 3.7], "RPBE": [-1.04, 0.0, 3.8, 3.7, 3.7]}, {"step": "Rh(CH2CHCH2)(CO)2* → Rh(CH2CHCH2)(CO)* + CO*", "times": "3", "rev-vdW-DF2": [-0.21, 0.5, 8.4, 9.3, 10.0], "r²SCAN+rVV10": [-0.16, 0.57, 7.6, 8.6, 9.4], "optB88-vdW": [-0.3, 0.42, 9.2, 10.0, 10.5], "RPBE": [-0.4, 0.41, 9.4, 10.1, 10.6], "bonds_at_the_saddle": "Rh–C 4.05 Å", "log10_prefactor": 13.7}, {"step": "Rh(CH2CHCH2)(CO)* → Rh(CH2CHCH2)* + CO*", "times": "3", "note": "Its top isn't a converged saddle, but is held where a learned potential's was.", "rev-vdW-DF2": [0.4, -2.2, 0.3, 2.1], "r²SCAN+rVV10": [1.59, -4.5, -1.5, 0.5], "optB88-vdW": [0.44, -2.1, 0.4, 2.1], "RPBE": [0.36, 1.43, -2.8, -0.2, 1.6], "log10_prefactor": 12.4}, {"step": "Rh(CH2CHCH2)* → Rh* + CH2CHCH2*", "times": "3", "note": "Its lowest proposed path had no saddle. Any further barrier is the height of a pose on that path over the lowest one.", "rev-vdW-DF2": [0.77, 1.04, 1.8, 3.8, 5.1], "r²SCAN+rVV10": [0.86, 1.14, 0.7, 2.9, 4.4], "optB88-vdW": [0.7, 0.99, 2.4, 4.2, 5.5], "RPBE": [0.77, 1.18, 0.3, 2.5, 4.1], "log10_prefactor": 12.9}, {"step": "CH2CHCH2* → CH2CHCH* + H*", "times": "3/2", "rev-vdW-DF2": [0.12, 0.94, 3.6, 5.2, 6.3], "r²SCAN+rVV10": [0.05, 0.99, 3.1, 4.8, 5.9], "optB88-vdW": [0.11, 0.97, 3.4, 5.0, 6.2], "RPBE": [0.23, 0.99, 3.2, 4.8, 6.0], "bonds_at_the_saddle": "C–H 1.19 Å", "log10_prefactor": 13.5}, {"step": "CH2CHCH2* + H* → CH3CHCH2*", "times": "3/2", "rev-vdW-DF2": [0.0, 0.62, 7.1, 8.2, 9.0], "r²SCAN+rVV10": [0.06, 0.7, 6.3, 7.5, 8.3], "optB88-vdW": [-0.02, 0.68, 6.5, 7.7, 8.5], "RPBE": [-0.05, 0.69, 6.3, 7.6, 8.4], "bonds_at_the_saddle": "C–H 1.47 Å", "log10_prefactor": 13.6}, {"step": "CH3CHCH2* → CH3CHCH2(g)", "times": "3/2", "rev-vdW-DF2": [0.96, 0.96, 8.3, 9.9, 11.1], "r²SCAN+rVV10": [1.1, 1.1, 6.8, 8.7, 10.0], "optB88-vdW": [1.02, 1.02, 7.6, 9.4, 10.6], "RPBE": [0.26, 0.26, 13.0, 13.1, 13.1], "log10_prefactor": 18.4}, {"step": "CO* → CO(g)", "times": "6", "rev-vdW-DF2": [1.28, 1.28, 3.1, 5.3, 6.8], "r²SCAN+rVV10": [1.32, 1.32, 2.7, 5.0, 6.5], "optB88-vdW": [1.23, 1.23, 3.6, 5.7, 7.2], "RPBE": [0.81, 0.81, 8.1, 9.4, 10.4], "log10_prefactor": 16.6}, {"step": "Rh* → Rh(s)", "times": "3", "reaction_energy_eV": {"rev-vdW-DF2": -0.7, "r²SCAN+rVV10": -0.77, "optB88-vdW": -0.65, "RPBE": -0.54}}, {"step": "3/4 Rh(s) + Si* → 1/4 Rh3Si4(s)", "times": "4", "reaction_energy_eV": {"rev-vdW-DF2": -0.84, "r²SCAN+rVV10": -1.01, "optB88-vdW": -0.78, "RPBE": -0.84}}, {"step": "Rh3Si4(s) → 3 RhSi(s) + Si*", "reaction_energy_eV": {"rev-vdW-DF2": -0.31, "r²SCAN+rVV10": -0.2, "optB88-vdW": -0.33, "RPBE": -0.3}}]}, {"dose": "SiH3Cl", "sum": "3 RhSi(s) + 3/2 CH2CHCH* + 8 SiH3Cl(g) → Rh3Si4(s) + 3/2 CH3CHCH2(g) + 4 SiCl2(g) + 21/2 H2(g) + 3 Si*", "steps": [{"step": "SiH3Cl(g) → SiH3Cl*", "times": "8", "rev-vdW-DF2": [-0.61, 0.0, 5.0, 5.0, 4.9], "r²SCAN+rVV10": [-0.69, 0.0, 5.0, 5.0, 4.9], "optB88-vdW": [-0.55, 0.0, 5.0, 5.0, 4.9], "RPBE": [0.08, 0.08, 0.8, 1.1, 1.4]}, {"step": "SiH3Cl* → SiH2Cl* + H*", "times": "8", "rev-vdW-DF2": [-1.09, 0.18, 10.7, 11.1, 11.3], "r²SCAN+rVV10": [-1.2, 0.2, 10.5, 10.9, 11.1], "optB88-vdW": [-1.06, 0.13, 11.2, 11.5, 11.6], "RPBE": [-0.97, 0.17, 10.8, 11.1, 11.4], "bonds_at_the_saddle": "Si–H 1.59 Å", "log10_prefactor": 12.6}, {"step": "SiH2Cl* → SiHCl* + H*", "times": "8", "rev-vdW-DF2": [-0.07, 0.4, 9.8, 10.4, 10.9], "r²SCAN+rVV10": [-0.1, 0.44, 9.3, 10.0, 10.6], "optB88-vdW": [-0.13, 0.41, 9.6, 10.3, 10.8], "RPBE": [-0.14, 0.37, 10.1, 10.7, 11.2], "bonds_at_the_saddle": "Si–H 2.38 Å", "log10_prefactor": 13.9}, {"step": "SiHCl* → SiCl* + H*", "times": "8", "rev-vdW-DF2": [0.07, 8.4, 9.2, 9.8], "r²SCAN+rVV10": [0.09, 0.53, 8.0, 8.9, 9.5], "optB88-vdW": [0.06, 0.57, 7.6, 8.6, 9.3], "RPBE": [-0.14, 0.35, 9.9, 10.5, 10.9], "bonds_at_the_saddle": "Si–H 1.99 Å", "log10_prefactor": 13.5}, {"step": "CH2CHCH* + H* → CH2CHCH2*", "times": "3/2", "rev-vdW-DF2": [-0.12, 0.82, 4.5, 6.1, 7.2], "r²SCAN+rVV10": [-0.05, 0.95, 3.2, 5.0, 6.2], "optB88-vdW": [-0.11, 0.85, 4.2, 5.8, 6.9], "RPBE": [-0.23, 0.75, 5.3, 6.7, 7.7], "bonds_at_the_saddle": "C–H 1.19 Å", "log10_prefactor": 13.3}, {"step": "CH2CHCH2* + H* → CH3CHCH2*", "times": "3/2", "values": "as above"}, {"step": "CH3CHCH2* → CH3CHCH2(g)", "times": "3/2", "values": "as above"}, {"step": "SiCl* → Cl* + Si*", "times": "4", "rev-vdW-DF2": [-0.34, 0.39, 8.2, 8.9, 9.4], "r²SCAN+rVV10": [-0.35, 0.46, 7.4, 8.3, 8.9], "optB88-vdW": [0.4, 8.0, 8.7, 9.3], "RPBE": [-0.28, 7.1, 8.0, 8.6], "bonds_at_the_saddle": "Si–Cl 2.31 Å", "log10_prefactor": 12.3}, {"step": "SiCl* + Cl* → SiCl2*", "times": "4", "rev-vdW-DF2": [0.04, 0.33, 9.0, 9.6, 10.0], "r²SCAN+rVV10": [0.01, 0.33, 9.0, 9.6, 10.0], "optB88-vdW": [0.05, 0.35, 8.8, 9.4, 9.9], "RPBE": [0.3, 0.52, 6.9, 7.9, 8.6], "bonds_at_the_saddle": "Si–Cl 3.46 Å", "log10_prefactor": 12.5}, {"step": "SiCl2* → SiCl2(g)", "times": "4", "rev-vdW-DF2": [2.71, 2.71, -10.9, -6.1, -2.8], "r²SCAN+rVV10": [3.11, 3.11, -15.2, -9.6, -5.7], "optB88-vdW": [2.66, 2.66, -10.4, -5.7, -2.4], "RPBE": [1.89, 1.89, -2.3, 1.0, 3.3], "log10_prefactor": 17.7}, {"step": "3 RhSi(s) + Si* → Rh3Si4(s)", "reaction_energy_eV": {"rev-vdW-DF2": 0.31, "r²SCAN+rVV10": 0.2, "optB88-vdW": 0.33, "RPBE": 0.3}}, {"step": "2 H* → H2*", "times": "21/2", "note": "Its top is the highest of several saddles.", "rev-vdW-DF2": [0.52, 0.73, 6.4, 7.7, 8.5], "r²SCAN+rVV10": [0.69, 0.84, 5.3, 6.7, 7.7], "optB88-vdW": [0.55, 0.88, 4.9, 6.4, 7.5], "RPBE": [0.46, 0.84, 5.3, 6.7, 7.7], "bonds_at_the_saddle": "H–H 1.30 Å", "log10_prefactor": 14.1}, {"step": "H2* → H2(g)", "times": "21/2", "rev-vdW-DF2": [0.05, 0.05, 11.7, 11.7, 11.6], "r²SCAN+rVV10": [0.05, 0.05, 11.7, 11.7, 11.6], "optB88-vdW": [0.07, 0.07, 11.6, 11.5, 11.5], "RPBE": [-0.01, 0.0, 12.4, 12.3, 12.1], "log10_prefactor": 12.2}]}]}, "competing_reactions": {"fastest_steps_of_each_reactant_and_ligand": {"Rh(CH2CHCH2)(CO)2*": [{"step": "Rh(CH2CHCH2)(CO)2* → Rh(CO)2* + CH2CHCH2*", "rev-vdW-DF2": [-0.45, 0.15, 12.2, 12.5, 12.7], "r²SCAN+rVV10": [-0.45, 0.16, 12.0, 12.3, 12.5], "optB88-vdW": [-0.54, 0.06, 13.0, 13.1, 13.1], "RPBE": [-0.83, 0.0, 13.0, 13.1, 13.1], "bonds_at_the_saddle": "Rh–C 2.67 Å", "log10_prefactor": 13.7}, {"step": "Rh(CH2CHCH2)(CO)2* + H* → Rh(CO)2* + CH3CHCH2*", "note": "Its top isn't a converged saddle, but is held where a learned potential's was.", "rev-vdW-DF2": [-0.45, 9.5, 10.2, 10.7], "r²SCAN+rVV10": [-0.39, 0.45, 8.7, 9.5, 10.1], "optB88-vdW": [-0.56, 0.32, 10.1, 10.7, 11.1], "RPBE": [-0.88, 0.28, 10.6, 11.1, 11.4], "log10_prefactor": 13.5}, {"step": "Rh(CH2CHCH2)(CO)2* → Rh(CH2CHCH2)(CO)* + CO*", "values": "as above"}, {"step": "Rh(CH2CHCH2)(CO)2* → Rh(CH2CHCH2)(CO)2(g)", "rev-vdW-DF2": [2.82, 2.82, -9.8, -4.8, -1.2], "r²SCAN+rVV10": [3.15, 3.15, -13.4, -7.7, -3.7], "optB88-vdW": [2.73, 2.73, -8.9, -4.0, -0.5], "RPBE": [1.04, 1.04, 9.2, 10.9, 12.2], "log10_prefactor": 20.1}], "SiH3Cl*": [{"step": "SiH3Cl* → SiH3* + Cl*", "rev-vdW-DF2": [-1.13, 0.0, 12.2, 12.2, 12.2], "r²SCAN+rVV10": [-1.23, 0.01, 12.1, 12.1, 12.1], "optB88-vdW": [-1.12, 0.01, 12.1, 12.1, 12.1], "RPBE": [-1.08, 0.04, 11.8, 11.9, 11.9], "bonds_at_the_saddle": "Si–Cl 2.14 Å", "log10_prefactor": 12.2}, {"step": "SiH3Cl* → SiH2Cl* + H*", "values": "as above"}, {"step": "SiH3Cl* → SiH3Cl(g)", "rev-vdW-DF2": [0.61, 0.61, 9.8, 10.8, 11.5], "r²SCAN+rVV10": [0.69, 0.69, 8.9, 10.1, 10.9], "optB88-vdW": [0.55, 0.55, 10.4, 11.3, 11.9], "RPBE": [-0.08, 0.0, 13.0, 13.1, 13.1], "log10_prefactor": 16.2}], "CH2CHCH2*": [{"step": "CH2CHCH2* → CH2CHCH* + H*", "values": "as above"}, {"step": "CH2CHCH2* → CH2CCH2* + H*", "rev-vdW-DF2": [0.42, 1.26, 1.0, 3.0, 4.5], "r²SCAN+rVV10": [1.33, 0.2, 2.4, 3.9], "optB88-vdW": [0.43, 1.4, -0.5, 1.7, 3.4], "RPBE": [0.63, 1.48, -1.3, 1.1, 2.8], "bonds_at_the_saddle": "C–H 1.72 Å", "log10_prefactor": 14.1}], "CO*": [{"step": "CO* → CO(g)", "values": "as above"}, {"step": "CO* → C* + O*", "rev-vdW-DF2": [1.58, 2.48, -13.8, -9.2, -6.0], "r²SCAN+rVV10": [1.52, 2.57, -14.7, -10.0, -6.7], "optB88-vdW": [1.5, 2.41, -13.0, -8.6, -5.5], "RPBE": [1.65, 2.48, -13.8, -9.2, -6.0], "bonds_at_the_saddle": "C–O 2.26 Å", "log10_prefactor": 12.6}]}, "the_precursor_alone": {"about": "One dose and purge of the precursor on the clean face at 400 °C, in rev-vdW-DF2's simulation.", "gases_given_off_less_taken_up_per_nm2": {"CO(g)": 83, "Rh(CH2CHCH2)(CO)2(g)": -42, "CH3CHCH2(g)": 23, "CH2CCH2(g)": 14, "C2H2(g)": 6.9, "H2(g)": 0.53, "C2H4(g)": 0.073}, "left_on_each_nm2": {"C2*": 0.12, "Rh*": 0.094}, "one_of_its_routes": "Rh(CH2CHCH2)(CO)2(g) → Rh(s) + 1/2 CH3CHCH2(g) + 1/2 CH2CCH2(g) + 2 CO(g)", "steps": [{"step": "Rh(CH2CHCH2)(CO)2(g) → Rh(CH2CHCH2)(CO)2*", "values": "as above"}, {"step": "Rh(CH2CHCH2)(CO)2* → Rh(CH2CHCH2)(CO)* + CO*", "values": "as above"}, {"step": "Rh(CH2CHCH2)(CO)* → Rh(CH2CHCH2)* + CO*", "values": "as above"}, {"step": "Rh(CH2CHCH2)* → Rh* + CH2CHCH2*", "values": "as above"}, {"step": "CH2CHCH2* → CH2CCH2* + H*", "times": "1/2", "values": "as above"}, {"step": "CH2CHCH2* + H* → CH3CHCH2*", "times": "1/2", "values": "as above"}, {"step": "CH3CHCH2* → CH3CHCH2(g)", "times": "1/2", "values": "as above"}, {"step": "CH2CCH2* → CH2CCH2(g)", "times": "1/2", "rev-vdW-DF2": [1.84, 1.84, -0.6, 2.6, 4.9], "r²SCAN+rVV10": [2.06, 2.06, -3.0, 0.7, 3.2], "optB88-vdW": [1.79, 1.79, -0.1, 3.1, 5.3], "RPBE": [0.94, 0.94, 9.0, 10.6, 11.7], "log10_prefactor": 18.8}, {"step": "CO* → CO(g)", "times": "2", "values": "as above"}, {"step": "Rh* → Rh(s)", "values": "as above"}]}, "by_thermodynamics": {"about": "Each reactant's most favourable overall reaction by itself or with the film, whatever its rate, among the calculated solids and this network's gases, by rev-vdW-DF2's free energy at 300 °C.", "Rh(CH2CHCH2)(CO)2": {"reaction": "4 RhSi(s) + Rh(CH2CHCH2)(CO)2(g) → Rh5Si3(s) + SiO2(s) + 15/4 C(s) + 5/4 CH4(g)", "electronic energy, and free energy at 200, 300 and 400 °C with each gas at 1 bar, in eV": {"rev-vdW-DF2": [-7.3, -6.84, -6.76, -6.67], "r²SCAN+rVV10": [-7.89, -7.44, -7.36, -7.26], "optB88-vdW": [-7.48, -7.03, -6.95, -6.85], "RPBE": [-5.54, -5.08, -5.0, -4.91]}, "agreement": "The functionals agree on the sign at 300 °C, where they differ by up to 2.36 eV, or 36% of its mean size."}, "SiH3Cl": {"reaction": "9/4 RhSi(s) + SiH3Cl(g) → 3/4 Rh3Si4(s) + 1/4 SiCl4(g) + 3/2 H2(g)", "electronic energy, and free energy at 200, 300 and 400 °C with each gas at 1 bar, in eV": {"rev-vdW-DF2": [-0.23, -0.56, -0.61, -0.68], "r²SCAN+rVV10": [-0.24, -0.56, -0.62, -0.68], "optB88-vdW": [-0.14, -0.47, -0.52, -0.59], "RPBE": [-0.05, -0.44, -0.5]}}}, "decomposition_in_the_gas": {"method": "Single points in Gaussian bases in our DFT code, on PBE0-D3(BJ) structures, for the single steps that a search with the learned potential OrbMol-v2 found likeliest. Saddles have transition-state theory's rates, and bonds that break without one a ceiling, from rejoining at every collision. The rates are for 10 Pa of the vapour in 100 Pa of N2, and are forward ones alone, so less is lost where the products rejoin. Surfaces, chains and routes of several steps aren't counted, and can be far faster. Against 5 measured rates of silanes' and aluminium alkyls' eliminations at high pressure, the rates were off by a mean factor of 18.1 in ωB97M-V, 19.8 in PBE0-D3(BJ) and 86.0 in r²SCAN-D4. As free-energy barriers, in ωB97M-V, 8 differences between them of over 0.2 eV (0.68 on average) were 29% off, and 100% had the right sign. So ωB97M-V missed our pass mark (tenfold, with differences under 50% off and 85% right in sign). No transition metal's rate was checked, nor the slowing at low pressure. These rates aren't in the simulation.", "Rh(CH2CHCH2)(CO)2": {"fastest_at_400_°C": "Rh(CH2CHCH2)(CO)2 → Rh(CH2CHCH2)(CO) + CO", "log10 of a ceiling on the calculated channels' forward rate per second at 200, 300 and 400 °C": {"ωB97M-V": [-1.3, 1.8, 3.7], "PBE0-D3(BJ)": [-3.8, 0.0, 2.5], "r²SCAN-D4": [-5.3, -1.3, 1.5], "ωB97M(2)": [-3.3, 0.4, 2.8], "CCSD(T)": [-2.2, 1.2, 3.3]}}, "SiH3Cl": {"fastest_at_400_°C": "SiH3Cl → SiHCl + H2", "log10 of the calculated channels' forward rate per second at 200, 300 and 400 °C": {"ωB97M-V": [-16.1, -11.2, -7.7], "PBE0-D3(BJ)": [-14.9, -10.2, -6.9], "r²SCAN-D4": [-14.4, -9.8, -6.6], "ωB97M(2)": [-17.2, -12.1, -8.5], "CCSD(T)": [-16.5, -11.5, -8.0]}}}}, "simulated_growth": {"about": "Simulated every 25 °C. Growth is the metal's atoms a nm² in the last cycle, and counts from 0.15. It's unlimited, as in chemical vapour deposition, if it's over 30 or if a dose of the precursor by itself still deposits over a quarter as much after 200 to 1,900 s of it, on the shared steps, which lack any traps or routes that this cycle's add. That deposit may then still be changing, by tenfold or more. What one reactant deposits otherwise is named at about that share, and etching is a net loss of the metal. Such rates assume an endless supply of gas. Self-limited growth needn't be saturated, since the cycle may clear the residues that stop a reactant by itself. A window is where growth is self-limited, the metal's share of the deposit is within 9 at.% of the film's, the precursor doesn't go on depositing with its residues, and no foreign solid is named. One is named only if it's favoured at the end of every dose (in unlimited growth, of the precursor's), among the elements and the incomplete set of compounds, nearly all binary, that were calculated. The face also has to hold over one atom a nm² of each of its foreign elements, even if only in whole ligands, so a solid may be favoured within a window too. Of several, the one that gains most for each of its atoms is named, though another may be more stable. All four functionals put every checked deposition from a halide, a carbonyl or RuO4 too far uphill, by about half of its enthalpy's mean size, so a lack of growth, or etching, may be false even where they agree.", "doubt": "At 225 to 325 °C in rev-vdW-DF2; 275 to 350 °C in r²SCAN+rVV10; 200 to 350 °C in optB88-vdW the deposit's ratio of Si to Rh is over an eighth off 1, so some or all of it is another silicide or the metal, though it counts as RhSi. Any metal from the precursor by itself grows at this compound face's rates, though it would soon cover the face, so such growth may be false. The precursor's carbon has no sink in the model's main runs, so any that stays shuts the face, and limits the growth by assumption. A lack of deposition by the precursor alone, or a window's upper end, is therefore no sign that it's stable. In the other limit, if its carbon can also become graphite with no barrier, which may be too easy, the precursor alone first goes on depositing at 300 °C in rev-vdW-DF2. Only bare C atoms and chains become graphite, so any other fragments can jam the face, and delay that by over 100 K. In rev-vdW-DF2 at 275 °C more of the metal goes into Rh3Si4 than into RhSi. It counts as the film because the whole deposit is within 9 at.% of its composition. In rev-vdW-DF2 at 325 to 375 °C a dose converts or removes nearly all of the main solid in the one layer within reach, so with a deeper reach it might go on.", "rev-vdW-DF2": {"°C": [100, 150, 200, 250, 300, 350, 400], "Rh in a cycle": [0, 2.4, 4.5, 11, 17, 42], "Si in a cycle": [0, 3.2, 6.0, 23, 55], "Rh from the precursor alone, with no sink for its carbon": [0, 0.0074, 0.025, 0.013, 0.43, 14, 41], "Rh from the precursor alone, if its residues can form solids, and its carbon graphite, with no barrier": [0, 0.0074, 0.025, 0.013, 0.47, 14, 45], "still_changing_in_the_last_cycle": "150 °C", "C left in broken ligands by its first dose": [3.2, 7.8, 9.2, 0.93, 0.27], "at_150_°C_where_the_cycles_give_no_growth": {"most_limiting_step": "Rh(CH2CHCH2)(CO)* → Rh(CH2CHCH2)* + CO*, in the dose and purge of SiH3Cl. Made ten times faster both ways, it raises the growth a few cycles later from 0.016 to 0.09, the most of 18 tried that pile up no residue. Over the last 20 of 200 more cycles the mean growth is 0.091 with that haste, and 0.015 without."}}, "r²SCAN+rVV10": {"outcomes": {"50 to 125 °C": "no growth of RhSi", "150 °C": "no growth of RhSi, with solid SiC favoured", "175 °C": "no growth of RhSi, with solid C favoured", "200 °C": "no growth of RhSi, with solid SiC favoured", "225 to 250 °C": "self-limited growth, with solid SiC favoured", "275 to 350 °C": "self-limited growth", "375 °C": "unlimited growth, with solid C favoured", "400 to 425 °C": "unlimited growth, with solid C favoured; a dose converts or removes nearly all of the main solid within reach, so the amounts may depend on that assumed depth", "450 to 600 °C": "unlimited growth, with solid C favoured", "625 to 650 °C": "unlimited growth, off the film's composition, with solid C favoured"}, "°C": [100, 150, 200, 250, 300, 350, 400], "Rh in a cycle": [0, 0, 0.007, 2.9, 4.9, 7.6, 16], "Si in a cycle": [0, 0, 0.0094, 3.9, 6.5, 10, 22], "Rh from the precursor alone, with no sink for its carbon": [0, 0, 0, 0.027, 0.04, 0.91, 12], "Rh from the precursor alone, if its residues can form solids, and its carbon graphite, with no barrier": [0, 0, 0, 0.027, 0.043, 1.0, 14], "earlier_cycles_that_did_grow_where_the_last_doesn't,_if_ten_or_more": {"200 °C": 25}, "C left in broken ligands by its first dose": [1.8, 2.2, 5.3, 5.2, 1.8], "at_200_°C_where_the_cycles_give_no_growth": {"left_on_each_nm2": {"Rh(CH2CHCH2)(CO)*": 2.8}, "most_limiting_step": "Rh(CO)* → Rh* + CO*, in the dose and purge of SiH3Cl. Its barrier on the bare face is 1.32 eV. Made ten times faster both ways, it raises the growth a few cycles later from 0.007 to 1.4, the most of 20 tried that pile up no residue. Over the last 20 of 200 more cycles the mean growth is 1.3 with that haste, and 0.007 without. It makes a bare adatom, which real growth may not need."}}, "optB88-vdW": {"outcomes": {"50 to 100 °C": "no growth of RhSi", "125 °C": "no growth of RhSi, with solid SiC favoured", "150 °C": "self-limited growth, with solid SiO2 favoured", "175 °C": "self-limited growth, with solid SiC favoured", "200 to 300 °C": "self-limited growth", "325 to 350 °C": "self-limited growth; a dose converts or removes nearly all of the main solid within reach, so the amounts may depend on that assumed depth", "375 to 400 °C": "unlimited growth, with solid C favoured; a dose converts or removes nearly all of the main solid within reach, so the amounts may depend on that assumed depth", "425 to 600 °C": "unlimited growth, with solid C favoured", "625 to 650 °C": "unlimited growth, off the film's composition, with solid C favoured"}, "°C": [100, 150, 200, 250, 300, 350, 400], "Rh in a cycle": [0, 0.73, 2.9, 4.6, 13, 14, 18], "Si in a cycle": [0.0052, 0.97, 3.9, 6.1, 17, 19, 24], "Rh from the precursor alone, with no sink for its carbon": [0, 0, 0.019, 0, 0.06, 1.6, 16], "Rh from the precursor alone, if its residues can form solids, and its carbon graphite, with no barrier": [0, 0, 0.019, 0, 0.064, 17], "C left in broken ligands by its first dose": [0.44, 4.2, 8.4, 0.033], "at_125_°C_where_the_cycles_give_no_growth": {"left_on_each_nm2": {"Rh(CO)2*": 3.0, "Rh(CH2CHCH2)(CO)*": 0.3, "Rh(CO)*": 0.29}, "most_limiting_step": "Rh(CO)* → Rh* + CO*, in the dose and purge of SiH3Cl. Its barrier on the bare face is 1.16 eV. Made ten times faster both ways, it raises the growth a few cycles later from 0.073 to 0.22, the most of 12 tried that pile up no residue. Over the last 20 of 200 more cycles the mean growth is 0.21 with that haste, and 0.073 without. It makes a bare adatom, which real growth may not need."}}, "RPBE": {"outcomes": {"50 to 100 °C": "no growth of RhSi", "125 to 175 °C": "no growth of RhSi, with solid C favoured", "200 °C": "self-limited growth, off the film's composition, with solid C favoured", "225 to 600 °C": "unlimited growth, off the film's composition, with solid C favoured", "625 to 650 °C": "unlimited growth, off the film's composition"}, "°C": [100, 150, 200, 250, 300, 350, 400], "Rh in a cycle": [0.0061, 0, 0.16, 2.3, 8.2, 43, 310], "Si in a cycle": [0, 0, 0.0085, 0.076, 0.42, 2.4, 9.1], "Rh from the precursor alone, with no sink for its carbon": [0, 0.022, 0.0064, 1.2, 7.5, 43, 310], "Rh from the precursor alone, if its residues can form solids, and its carbon graphite, with no barrier": [0, 0.022, 0.0064, 1.2, 7.5, 43, 310], "still_changing_in_the_last_cycle": "100 °C", "earlier_cycles_that_did_grow_where_the_last_doesn't,_if_ten_or_more": {"175 °C": 10}, "C left in broken ligands by its first dose": [0.072, 0.21, 4.8, 11, 1.5, 0.011, 0], "at_175_°C_where_the_cycles_give_no_growth": {"left_on_each_nm2": {"Cl*": 5.1, "Rh(CH2CHCH2)*": 3.0, "CH2CHCH*": 1.1, "Rh*": 0.068}, "most_limiting_step": "SiH3Cl* → SiH2Cl* + H*, in the dose and purge of SiH3Cl. Its barrier on the bare face is 0.17 eV. Made ten times faster both ways, it raises the growth a few cycles later from 0.0091 to 0.065, the most of 20 tried that pile up no residue. Over the last 20 of 200 more cycles the mean growth is 0.11 with that haste, and 0.025 without."}}, "rev-vdW-DF2, if every adsorbate crowds every other": {"50 to 100 °C": "no growth of RhSi", "125 °C": "no growth of RhSi, with solid C favoured", "150 to 175 °C": "no growth of RhSi", "200 °C": "self-limited growth", "225 °C": "self-limited growth, with solid SiC favoured", "250 to 275 °C": "self-limited growth", "300 to 600 °C": "unlimited growth, with solid C favoured", "625 to 650 °C": "unlimited growth, off the film's composition, with solid C favoured"}, "rev-vdW-DF2, if a metal atom can join or leave the film with one halogen, as at a kink": {"50 to 75 °C": "no growth of RhSi", "100 °C": "no growth of RhSi, with solid SiC favoured", "125 to 150 °C": "no growth of RhSi, with solid C favoured", "175 to 200 °C": "self-limited growth, with solid SiC favoured", "225 to 300 °C": "self-limited growth", "325 °C": "self-limited growth; a dose converts or removes nearly all of the main solid within reach, so the amounts may depend on that assumed depth", "350 to 375 °C": "unlimited growth, with solid C favoured; a dose converts or removes nearly all of the main solid within reach, so the amounts may depend on that assumed depth", "400 to 525 °C": "unlimited growth, with solid C favoured", "550 to 650 °C": "unlimited growth, off the film's composition, with solid C favoured"}}, "one_simulated_cycle": {"about": "Cycle 4 of rev-vdW-DF2's simulation at 275 °C, on each nm². Only the largest amounts are given.", "doses": [{"dose": "Rh(CH2CHCH2)(CO)2", "gases_given_off_less_taken_up": {"CO(g)": 14, "Rh(CH2CHCH2)(CO)2(g)": -6.9, "CH3CHCH2(g)": 3.1, "CH2CCH2(g)": 0.41, "H2(g)": 0.26, "C2H2(g)": 0.085}, "left_after_its_purge": {"Si*": 10, "CH2CHCH*": 3.1, "SiCH2CHCH2*": 0.16}, "change_in_solids": {"RhSi(s)": 12, "Rh3Si4(s)": -1.9}}, {"dose": "SiH3Cl", "gases_given_off_less_taken_up": {"H2(g)": 24, "SiH3Cl(g)": -18, "SiCl2(g)": 9.2, "CH3CHCH2(g)": 3.3}, "left_after_its_purge": {"Si*": 15}, "change_in_solids": {"RhSi(s)": -12, "Rh3Si4(s)": 4.2}}]}, "simulated_window_up_to_400_°C": {"rev-vdW-DF2": "225 to 325 °C", "r²SCAN+rVV10": "275 to 350 °C", "optB88-vdW": "200 to 350 °C", "RPBE": "none", "agreement": "The functionals disagree on whether there is one.", "rev-vdW-DF2, if every adsorbate crowds every other": "200 and 250 to 275 °C", "rev-vdW-DF2, if the steps whose tops weren't found have no barrier": "225 to 325 °C", "rev-vdW-DF2, if a metal atom can join or leave the film with one halogen, as at a kink": "225 to 325 °C", "what the precursor's own deposition leaves of each window if its carbon can also become graphite with no barrier": {"rev-vdW-DF2": "225 to 325 °C", "r²SCAN+rVV10": "275 to 350 °C", "optB88-vdW": "200 to 350 °C"}, "caveat": "Within rev-vdW-DF2's window, a long dose of the precursor by itself favours solid C. It might go on decomposing on that solid, which the model can't show, so a real window may end far lower.", "solids_within_a_cycle": "At 275 °C rev-vdW-DF2 favours solid C after Rh(CH2CHCH2)(CO)2, by 1.85 eV an atom. The model keeps such atoms on top, for another dose to remove, so a real film may be less pure, or that solid.", "self-limited growth, without the window's other conditions": {"rev-vdW-DF2": "175 to 325 °C", "r²SCAN+rVV10": "225 to 350 °C", "optB88-vdW": "150 to 350 °C", "RPBE": "200 °C"}}}